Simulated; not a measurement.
{"material": "PdGa₅ on AlGaN₂(10-10)", "family": "contacts to nitride semiconductors", "design": {"semiconductor": "AlGaN2", "face": "(10-10)", "contact": "PdGa5"}, "name": "PdGa₅ on AlGaN₂(10-10)", "semiconductor": "AlGaN2", "semiconductor_face": "(10-10)", "contact": "PdGa5", "contact_structure": "relaxed from COD 1522867", "contact_space_group": "I4/mcm", "spin": "none, so any magnetic order is left out", "terminating_element": null, "segregated_element": null, "method": "Periodic cells of alternating semiconductor and contact, each with two interfaces and its own orientation of the contact, which takes the strain. The learned potential PET-MAD chose each cell's endings and arrangement. Our DFT code then relaxed all but the semiconductor's middle in r²SCAN (PAW, 480 eV). A barrier joins r²SCAN's Fermi level to the bulk's HSE06 band edges through the electrostatic potential in that middle, with spin–orbit coupling in the valence edge. It is the named face's, and the interface energy is the mean of that face's and the opposite one's. The interface energy is against the bulk semiconductor and the strained contact, whose strain energy is the learned potential's, at the chemical potentials given, which are in the middle of any range that is left free, and against the pure element for any added atoms. That with no reservoir has each cell at the potentials that favour it least, of those that the two crystals allow with the difference between the two mixed elements held as given. A relaxation has settled once its forces are under 0.12 eV/Å and the next step promises under 0.03 eV, or once they are under 0.35 eV/Å and two steps have gained under 0.03 eV.", "check_against_measurements": {"summary": "This method failed its comparison with measurements on such contacts. Against published electron barriers of 13 contacts on GaN and AlN, it was 1.16 eV off (root mean square), though studies of n-type and p-type layers differ by more than that among themselves. Within one study, the difference between two contacts was 1.00 eV off, which is worse than the 0.42 eV of predicting none. AlGaN₂, BN, most compounds and interface energies are unchecked. That comparison came before the search was made to favour stoichiometric faces, and a rerun of most of its cases was still worse than predicting none. The calculated gaps of GaN and AlN are 3.15 and 5.61 eV, against a measured 3.43 (Liu et al., MRS Proceedings) and 6.02 (Physical Review B 82, 075208, 2010). So these values are this method's, and aren't known to be a real contact's.", "properties": {}}, "notes": ["this face is nonpolar, but the ordered crystal's two sides differ, so the barrier is one side's, and is rough, as the potential's slope in the semiconductor's middle is followed in a straight line to the face", "every interface is clean and at 0 K; the search lets the outer 3 to 4 Å of each crystal mix, which for a reactive metal can take up most or all of the contact, as that may be only 11 Å thick", "the search is short and can miss the lowest arrangement, and the barriers have no image lowering or band bending", "the k-mesh is shifted to leave out the zone's centre, so states at a band's very edge aren't sampled; a negative barrier means that the Fermi level lies in the band, and its size is rough", "VASP supplied the band edges' small steps from the k-mesh to the true extrema, and the spin–orbit shift", "the two mixed elements' chemical potentials differ as the energies of formation of AlN and GaN do, or as nearly as the contact allows", "in choosing the cells, any more or less N than a stoichiometric face has was priced at whichever end of the semiconductor's range of chemical potentials favours it least", "AlGaN₂ is an ordered crystal, which stands for the alloy with equal parts"], "electron_barrier_eV": 1.95, "hole_barrier_eV": 2.23, "hse06_band_gap_eV": 4.18, "interface_energy_J_per_m2": 1.09, "interface_energy_with_no_reservoir_J_per_m2": 1.3, "values_are": "means over the cells", "cells_without_a_result": 0, "barrier_standard_error_eV": 0.16, "barrier_standard_error_is": "from the 0.27 eV by which such a contact's cells usually scatter", "chemical_potentials_against_the_elements_eV": {"Al": -2.09, "Ga": -0.13, "N": -1.16, "Pd": -0.66}, "cells": [{"contact_face": "(100)", "contact_strains_percent": [2.9, -2.3], "area_angstrom2": 64.1, "formula": "Al32Ga74N68Pd9", "electron_barrier_eV": 1.78, "hole_barrier_eV": 2.4, "interface_energy_J_per_m2": 1.1, "rough_electron_barrier_at_the_opposite_face_eV": 1.53, "k_mesh": [4, 4, 1], "largest_force_eV_per_angstrom": 0.097, "relaxation_settled": true, "thickest_mixed_layer_angstrom": 0.0, "contact_atoms": 47, "contact_atoms_over_3.6_angstrom_from_the_semiconductors": 30, "structure_from_the_learned_potential": {"lattice_angstrom": [[6.291, 0.0, 0.0], [0.0, 10.195, 0.0], [-0.108, -3.44, 36.31]], "species": ["Ga", "Ga", "Ga", "Ga", "Pd", "Ga", "Ga", "Pd", "Ga", "Ga", "Pd", "Ga", "Ga", "Ga", "Ga", "Ga", "Ga", "Ga", "Ga", "Ga", "N", "N", "N", "N", "N", "N", "Al", "Al", "N", "N", "Al", "Al", "N", "Ga", "Ga", "N", "Ga", "N", "N", "Ga", "Al", "N", "Al", "N", "Al", "N", "Al", "N", "Ga", "N", "Ga", "N", "Ga", "N", "Ga", "N", "Al", "N", "Al", "N", "Al", "N", "Al", "N", "Ga", "N", "Ga", "N", "Ga", "N", "Ga", "N", "Al", "N", "Al", "N", "Al", "N", "Al", "N", "Ga", "N", "Ga", "N", "Ga", "N", "Ga", "N", "Al", "N", "Al", "N", "Al", "N", "Al", "N", "Ga", "N", "Ga", "N", "Ga", "N", "Ga", "N", "Al", "N", "Al", "N", "Al", "N", "Al", "N", "Ga", "N", "Ga", "N", "Ga", "N", "Ga", "N", "Al", "Al", "Al", "Al", "N", "N", "N", "N", "N", "N", "Ga", "N", "N", "Ga", "Ga", "Ga", "Al", "Al", "N", "Al", "Al", "N", "N", "N", "N", "N", "N", "N", "Ga", "Ga", "Ga", "Ga", "Ga", "Ga", "Ga", "Ga", "Pd", "Ga", "Ga", "Ga", "Ga", "Ga", "Pd", "Ga", "Ga", "Pd", "Pd", "Ga", "Ga", "Ga", "Ga", "Ga", "Ga", "Ga", "Ga", "Ga", "Pd", "Ga", "Pd", "Ga", "Ga", "Ga", "Ga"], "cartesian_positions_angstrom": [[4.588, 6.897, -15.358], [1.575, 3.613, -14.404], [4.312, 9.396, -14.889], [2.525, 0.853, -13.928], [0.036, 10.487, -13.828], [2.435, 6.45, -13.725], [5.817, 2.675, -12.928], [0.079, 5.72, -13.931], [4.143, 4.519, -14.017], [-0.057, 8.063, -12.836], [3.198, 2.851, -12.368], [3.204, 8.394, -12.442], [6.306, 0.156, -11.383], [3.136, 0.44, -11.364], [0.018, 5.176, -11.471], [3.138, 5.115, -11.35], [4.741, 7.656, -10.514], [4.801, 2.59, -10.45], [1.494, 2.624, -10.523], [1.526, 7.691, -10.517], [4.762, 0.617, -10.321], [1.522, 0.658, -10.311], [4.74, 5.694, -10.398], [1.563, 5.718, -10.384], [4.722, 8.302, -8.678], [1.572, 8.314, -8.67], [4.724, 10.19, -8.566], [1.565, 10.204, -8.566], [4.722, 3.228, -8.645], [1.564, 3.229, -8.666], [4.727, 5.116, -8.594], [1.567, 5.114, -8.594], [3.146, 0.582, -7.7], [3.143, 7.639, -7.739], [3.137, 2.543, -7.737], [6.287, 0.582, -7.681], [0.004, 7.64, -7.728], [3.147, 5.682, -7.718], [0.001, 5.686, -7.706], [6.297, 2.542, -7.716], [3.146, 0.008, -5.883], [3.146, 8.307, -5.927], [3.146, 5.106, -5.892], [3.144, 3.211, -5.925], [0.0, 0.007, -5.875], [-0.001, 8.308, -5.92], [0.0, 5.108, -5.886], [0.0, 3.215, -5.915], [1.573, 7.647, -4.994], [1.573, 5.681, -4.994], [1.573, 2.55, -4.994], [1.573, 0.584, -4.994], [4.718, 7.647, -4.994], [4.718, 5.681, -4.994], [4.718, 2.55, -4.994], [4.718, 0.584, -4.994], [4.718, 0.012, -3.178], [4.718, 8.314, -3.178], [4.718, 5.109, -3.178], [4.718, 3.217, -3.178], [1.573, 0.012, -3.178], [1.573, 8.314, -3.178], [1.573, 5.109, -3.178], [1.573, 3.217, -3.178], [3.145, 7.647, -2.27], [3.145, 5.681, -2.27], [3.145, 2.55, -2.27], [3.145, 0.584, -2.27], [0.0, 7.647, -2.27], [0.0, 5.681, -2.27], [0.0, 2.55, -2.27], [0.0, 0.584, -2.27], [0.0, 0.012, -0.454], [0.0, 8.314, -0.454], [0.0, 5.109, -0.454], [0.0, 3.217, -0.454], [3.145, 0.012, -0.454], [3.145, 8.314, -0.454], [3.145, 5.109, -0.454], [3.145, 3.217, -0.454], [4.718, 7.647, 0.454], [4.718, 5.681, 0.454], [4.718, 2.55, 0.454], [4.718, 0.584, 0.454], [1.573, 7.647, 0.454], [1.573, 5.681, 0.454], [1.573, 2.55, 0.454], [1.573, 0.584, 0.454], [1.573, 0.012, 2.27], [1.573, 8.314, 2.27], [1.573, 5.109, 2.27], [1.573, 3.217, 2.27], [4.718, 0.012, 2.27], [4.718, 8.314, 2.27], [4.718, 5.109, 2.27], [4.718, 3.217, 2.27], [0.0, 7.647, 3.178], [0.0, 5.681, 3.178], [0.0, 2.55, 3.178], [0.0, 0.584, 3.178], [3.145, 7.647, 3.178], [3.145, 5.681, 3.178], [3.145, 2.55, 3.178], [3.145, 0.584, 3.178], [3.145, 0.012, 4.994], [3.145, 8.314, 4.994], [3.145, 5.109, 4.994], [3.145, 3.217, 4.994], [0.0, 0.012, 4.994], [0.0, 8.314, 4.994], [0.0, 5.109, 4.994], [0.0, 3.217, 4.994], [1.578, 7.649, 5.893], [1.575, 5.685, 5.9], [1.574, 2.554, 5.904], [1.573, 0.59, 5.9], [4.713, 7.65, 5.894], [4.716, 5.687, 5.899], [4.717, 2.554, 5.903], [4.716, 0.59, 5.9], [1.581, 5.108, 7.701], [4.713, 5.108, 7.699], [1.575, 10.213, 7.7], [4.715, 10.212, 7.7], [1.588, 8.317, 7.723], [4.703, 8.316, 7.724], [1.58, 3.215, 7.744], [4.712, 3.215, 7.742], [6.292, 5.677, 8.587], [-0.001, 0.6, 8.597], [6.292, 7.638, 8.573], [3.144, 0.586, 8.62], [3.148, 5.682, 8.623], [6.29, 2.555, 8.636], [3.145, 7.645, 8.647], [3.148, 2.552, 8.657], [6.292, 5.104, 10.376], [-0.005, 10.217, 10.38], [0.004, 8.336, 10.368], [3.145, 10.214, 10.412], [3.153, 5.11, 10.429], [-0.002, 3.217, 10.491], [3.152, 3.22, 10.525], [3.14, 8.322, 10.535], [4.728, 5.739, 11.237], [1.569, 5.717, 11.239], [4.72, 0.601, 11.274], [1.564, 0.61, 11.271], [1.509, 7.656, 11.367], [4.776, 7.686, 11.365], [4.728, 2.558, 11.454], [1.567, 2.564, 11.429], [1.551, 10.056, 13.062], [5.057, 5.405, 13.122], [4.693, 10.141, 13.122], [1.337, 5.234, 13.116], [6.219, 8.205, 13.502], [1.589, 2.888, 14.054], [4.758, 2.88, 14.085], [1.977, 7.344, 14.553], [4.369, 7.404, 14.933], [3.027, 0.824, 14.841], [3.267, 4.982, 14.869], [0.561, 10.007, 15.775], [5.562, 4.933, 16.06], [0.052, 2.414, 16.075], [0.166, 7.484, 16.341], [4.365, 8.662, 17.343], [4.344, 0.988, 16.991], [2.389, 3.387, 16.655], [2.36, 6.358, 17.01], [1.084, 8.645, 18.448], [5.56, 3.458, 18.33], [5.56, 6.288, 18.454], [1.103, 1.204, 18.17], [2.99, 4.877, 19.087], [3.286, 2.353, 18.846], [3.027, 10.047, 19.827], [3.26, 7.46, 19.302], [1.097, 3.277, 20.218], [1.022, 6.122, 20.407], [5.508, 8.384, 20.367], [5.576, 0.902, 20.024]]}, "structure_relaxed_in_r2scan": {"lattice_angstrom": [[6.291, 0.0, 0.0], [0.0, 10.195, 0.0], [0.019, -3.202, 36.24]], "species": ["Ga", "Ga", "Ga", "Ga", "Pd", "Ga", "Ga", "Pd", "Ga", "Ga", "Pd", "Ga", "Ga", "Ga", "Ga", "Ga", "Ga", "Ga", "Ga", "Ga", "N", "N", "N", "N", "N", "N", "Al", "Al", "N", "N", "Al", "Al", "N", "Ga", "Ga", "N", "Ga", "N", "N", "Ga", "Al", "N", "Al", "N", "Al", "N", "Al", "N", "Ga", "N", "Ga", "N", "Ga", "N", "Ga", "N", "Al", "N", "Al", "N", "Al", "N", "Al", "N", "Ga", "N", "Ga", "N", "Ga", "N", "Ga", "N", "Al", "N", "Al", "N", "Al", "N", "Al", "N", "Ga", "N", "Ga", "N", "Ga", "N", "Ga", "N", "Al", "N", "Al", "N", "Al", "N", "Al", "N", "Ga", "N", "Ga", "N", "Ga", "N", "Ga", "N", "Al", "N", "Al", "N", "Al", "N", "Al", "N", "Ga", "N", "Ga", "N", "Ga", "N", "Ga", "N", "Al", "Al", "Al", "Al", "N", "N", "N", "N", "N", "N", "Ga", "N", "N", "Ga", "Ga", "Ga", "Al", "Al", "N", "Al", "Al", "N", "N", "N", "N", "N", "N", "N", "Ga", "Ga", "Ga", "Ga", "Ga", "Ga", "Ga", "Ga", "Pd", "Ga", "Ga", "Ga", "Ga", "Ga", "Pd", "Ga", "Ga", "Pd", "Pd", "Ga", "Ga", "Ga", "Ga", "Ga", "Ga", "Ga", "Ga", "Ga", "Pd", "Ga", "Pd", "Ga", "Ga", "Ga", "Ga"], "cartesian_positions_angstrom": [[4.6, 6.757, -15.338], [1.51, 3.582, -14.303], [4.301, 9.286, -14.812], [2.474, 0.909, -13.973], [0.012, 10.482, -13.817], [2.36, 6.543, -13.772], [5.727, 2.664, -13.002], [0.064, 5.645, -13.858], [4.067, 4.594, -13.944], [-0.053, 8.057, -12.775], [3.191, 2.881, -12.362], [3.205, 8.397, -12.396], [6.312, 0.133, -11.376], [3.131, 0.488, -11.395], [0.033, 5.135, -11.426], [3.151, 5.156, -11.34], [4.797, 7.659, -10.538], [4.854, 2.61, -10.484], [1.458, 2.663, -10.543], [1.485, 7.709, -10.533], [4.758, 0.636, -10.332], [1.523, 0.676, -10.316], [4.752, 5.702, -10.374], [1.577, 5.737, -10.366], [4.724, 8.304, -8.683], [1.575, 8.32, -8.668], [4.722, 10.197, -8.583], [1.566, 10.214, -8.579], [4.724, 3.226, -8.648], [1.57, 3.233, -8.653], [4.73, 5.115, -8.588], [1.575, 5.117, -8.587], [3.147, 0.584, -7.697], [3.148, 7.643, -7.754], [3.141, 2.544, -7.751], [6.287, 0.586, -7.679], [0.004, 7.647, -7.738], [3.152, 5.688, -7.702], [0.006, 5.692, -7.693], [6.3, 2.545, -7.726], [3.146, 0.008, -5.891], [3.147, 8.306, -5.924], [3.146, 5.105, -5.894], [3.146, 3.209, -5.921], [-0.001, 0.008, -5.883], [-0.0, 8.308, -5.916], [0.001, 5.108, -5.889], [-0.0, 3.214, -5.909], [1.573, 7.647, -4.994], [1.573, 5.681, -4.994], [1.573, 2.55, -4.994], [1.573, 0.584, -4.994], [4.718, 7.647, -4.994], [4.718, 5.681, -4.994], [4.718, 2.55, -4.994], [4.718, 0.584, -4.994], [4.718, 0.012, -3.178], [4.718, 8.314, -3.178], [4.718, 5.109, -3.178], [4.718, 3.217, -3.178], [1.573, 0.012, -3.178], [1.573, 8.314, -3.178], [1.573, 5.109, -3.178], [1.573, 3.217, -3.178], [3.145, 7.647, -2.27], [3.145, 5.681, -2.27], [3.145, 2.55, -2.27], [3.145, 0.584, -2.27], [0.0, 7.647, -2.27], [0.0, 5.681, -2.27], [0.0, 2.55, -2.27], [0.0, 0.584, -2.27], [0.0, 0.012, -0.454], [0.0, 8.314, -0.454], [0.0, 5.109, -0.454], [0.0, 3.217, -0.454], [3.145, 0.012, -0.454], [3.145, 8.314, -0.454], [3.145, 5.109, -0.454], [3.145, 3.217, -0.454], [4.718, 7.647, 0.454], [4.718, 5.681, 0.454], [4.718, 2.55, 0.454], [4.718, 0.584, 0.454], [1.573, 7.647, 0.454], [1.573, 5.681, 0.454], [1.573, 2.55, 0.454], [1.573, 0.584, 0.454], [1.573, 0.012, 2.27], [1.573, 8.314, 2.27], [1.573, 5.109, 2.27], [1.573, 3.217, 2.27], [4.718, 0.012, 2.27], [4.718, 8.314, 2.27], [4.718, 5.109, 2.27], [4.718, 3.217, 2.27], [0.0, 7.647, 3.178], [0.0, 5.681, 3.178], [0.0, 2.55, 3.178], [0.0, 0.584, 3.178], [3.145, 7.647, 3.178], [3.145, 5.681, 3.178], [3.145, 2.55, 3.178], [3.145, 0.584, 3.178], [3.145, 0.012, 4.994], [3.145, 8.314, 4.994], [3.145, 5.109, 4.994], [3.145, 3.217, 4.994], [0.0, 0.012, 4.994], [0.0, 8.314, 4.994], [0.0, 5.109, 4.994], [0.0, 3.217, 4.994], [1.58, 7.646, 5.897], [1.575, 5.684, 5.896], [1.574, 2.552, 5.911], [1.574, 0.59, 5.896], [4.711, 7.647, 5.898], [4.716, 5.684, 5.896], [4.717, 2.552, 5.911], [4.716, 0.59, 5.895], [1.579, 5.103, 7.705], [4.71, 5.104, 7.704], [1.574, 10.208, 7.703], [4.712, 10.208, 7.703], [1.592, 8.311, 7.714], [4.699, 8.311, 7.717], [1.579, 3.209, 7.744], [4.71, 3.21, 7.743], [6.29, 5.673, 8.578], [-0.003, 0.602, 8.584], [6.292, 7.631, 8.568], [3.143, 0.585, 8.616], [3.144, 5.68, 8.618], [6.29, 2.552, 8.653], [3.144, 7.64, 8.663], [3.146, 2.548, 8.676], [6.288, 5.1, 10.38], [-0.009, 10.213, 10.374], [0.008, 8.335, 10.336], [3.14, 10.215, 10.42], [3.143, 5.105, 10.437], [0.0, 3.21, 10.498], [3.146, 3.212, 10.529], [3.14, 8.322, 10.537], [4.722, 5.734, 11.226], [1.561, 5.716, 11.234], [4.719, 0.601, 11.269], [1.556, 0.599, 11.264], [1.501, 7.661, 11.38], [4.789, 7.686, 11.365], [4.727, 2.558, 11.478], [1.567, 2.555, 11.477], [1.475, 10.067, 13.075], [5.042, 5.471, 13.136], [4.722, 10.086, 13.105], [1.306, 5.281, 13.135], [6.215, 8.136, 13.473], [1.606, 2.895, 14.058], [4.781, 2.932, 14.062], [1.976, 7.376, 14.56], [4.352, 7.434, 14.932], [3.071, 0.729, 14.786], [3.223, 4.976, 14.843], [0.492, 10.009, 15.784], [5.569, 4.924, 15.991], [0.038, 2.41, 16.057], [0.145, 7.443, 16.305], [4.383, 8.657, 17.378], [4.277, 1.011, 16.95], [2.378, 3.391, 16.672], [2.36, 6.382, 17.019], [1.09, 8.652, 18.367], [5.551, 3.439, 18.257], [5.587, 6.277, 18.443], [1.099, 1.223, 18.172], [3.14, 4.885, 19.052], [3.293, 2.334, 18.881], [2.98, 10.062, 19.791], [3.277, 7.464, 19.393], [1.096, 3.449, 20.142], [1.08, 6.254, 20.365], [5.562, 8.498, 20.298], [5.552, 0.96, 19.996]]}}, {"contact_face": "(103)", "contact_strains_percent": [-2.3, -6.0], "area_angstrom2": 64.1, "formula": "Al36Ga79N73Pd11", "electron_barrier_eV": 2.05, "hole_barrier_eV": 2.13, "interface_energy_J_per_m2": 1.07, "rough_electron_barrier_at_the_opposite_face_eV": 1.56, "k_mesh": [4, 4, 1], "largest_force_eV_per_angstrom": 0.07, "relaxation_settled": true, "thickest_mixed_layer_angstrom": 0.0, "contact_atoms": 53, "contact_atoms_over_3.6_angstrom_from_the_semiconductors": 32, "structure_from_the_learned_potential": {"lattice_angstrom": [[-6.291, 0.0, 0.0], [-3.145, -10.195, 0.0], [-1.135, -3.246, 39.043]], "species": ["Ga", "Pd", "Ga", "Ga", "Ga", "Ga", "Pd", "Ga", "Ga", "Pd", "Ga", "Ga", "Ga", "Ga", "Ga", "Ga", "N", "Al", "N", "Al", "N", "N", "N", "Al", "Al", "N", "Ga", "N", "Ga", "N", "Ga", "N", "Ga", "N", "Al", "N", "Al", "N", "Al", "N", "Al", "N", "N", "N", "N", "Ga", "Ga", "Ga", "Ga", "Al", "N", "Al", "N", "Al", "N", "Al", "N", "Ga", "N", "Ga", "N", "Ga", "N", "Ga", "N", "Al", "N", "Al", "N", "Al", "N", "Al", "N", "Ga", "N", "Ga", "N", "Ga", "N", "Ga", "N", "Al", "N", "Al", "N", "Al", "N", "Al", "N", "Ga", "N", "Ga", "N", "Ga", "N", "Ga", "N", "Al", "N", "Al", "N", "Al", "N", "Al", "N", "Ga", "N", "Ga", "N", "Ga", "N", "Ga", "N", "Al", "N", "Al", "N", "Al", "N", "Al", "N", "Ga", "N", "Ga", "N", "Ga", "N", "Ga", "N", "Al", "Al", "Al", "Al", "N", "N", "N", "N", "N", "Ga", "N", "N", "N", "Ga", "Ga", "Ga", "N", "Al", "Al", "Al", "Al", "N", "N", "N", "N", "N", "N", "N", "Ga", "Ga", "Ga", "Ga", "Ga", "Ga", "Ga", "Ga", "Pd", "Pd", "Ga", "Ga", "Ga", "Pd", "Pd", "Ga", "Ga", "Ga", "Pd", "Ga", "Ga", "Ga", "Ga", "Ga", "Ga", "Pd", "Ga", "Ga", "Ga", "Ga", "Ga", "Pd", "Ga", "Ga", "Ga", "Ga", "Ga", "Pd", "Ga", "Ga", "Ga", "Ga"], "cartesian_positions_angstrom": [[-3.722, -2.685, -16.77], [-4.676, -4.957, -16.386], [-3.865, -7.357, -16.116], [-6.978, -3.887, -15.882], [-5.68, -8.995, -15.713], [-1.76, -1.273, -15.232], [-7.832, -7.623, -14.952], [-4.648, -1.441, -14.841], [-2.509, -5.274, -14.726], [-3.215, -9.963, -14.002], [-5.15, -4.648, -13.85], [-7.042, -9.52, -13.514], [-5.997, -7.053, -13.288], [-6.463, -2.361, -13.237], [-3.418, -7.643, -13.184], [-2.891, -2.572, -13.182], [-3.286, -4.462, -13.127], [-3.148, -5.095, -11.365], [-3.153, -6.979, -11.368], [-6.295, -0.003, -11.359], [-3.123, -1.909, -11.357], [-6.291, -1.882, -11.348], [-6.297, -6.975, -11.322], [-3.152, -0.033, -11.254], [-6.27, -5.122, -11.235], [-1.571, -4.514, -10.467], [-7.874, -7.66, -10.471], [-4.712, -9.611, -10.445], [-4.712, -2.555, -10.46], [-4.702, -4.508, -10.428], [-4.721, -7.65, -10.436], [-7.893, -9.619, -10.415], [-1.557, -2.558, -10.421], [-7.868, -6.991, -8.652], [-7.865, -5.103, -8.613], [-4.716, -1.893, -8.645], [-1.567, 0.005, -8.601], [-4.718, -6.988, -8.632], [-4.711, -5.098, -8.598], [-1.57, -1.888, -8.628], [-4.73, -0.0, -8.593], [-6.292, -4.519, -7.727], [-6.293, -9.614, -7.725], [-3.14, -4.516, -7.724], [-3.15, -9.612, -7.711], [-6.297, -7.648, -7.72], [-3.143, -7.648, -7.714], [-3.146, -2.551, -7.713], [-6.286, -2.554, -7.712], [-3.143, -5.089, -5.893], [-3.145, -6.982, -5.909], [-6.291, -5.09, -5.894], [-6.292, -6.984, -5.912], [-3.146, -10.187, -5.888], [-6.29, -1.887, -5.909], [-6.29, -10.186, -5.894], [-3.146, -1.885, -5.91], [-4.718, -7.645, -4.994], [-4.718, -9.611, -4.994], [-7.864, -7.645, -4.994], [-7.864, -9.611, -4.994], [-1.573, -2.548, -4.994], [-1.573, -4.514, -4.994], [-4.718, -2.548, -4.994], [-4.718, -4.514, -4.994], [-1.573, -5.086, -3.178], [-7.864, -6.978, -3.178], [-4.718, -5.086, -3.178], [-4.718, -6.978, -3.178], [-7.864, -10.184, -3.178], [-4.718, -1.881, -3.178], [-4.718, -10.184, -3.178], [-1.573, -1.881, -3.178], [-3.145, -7.645, -2.27], [-3.145, -9.611, -2.27], [-6.291, -7.645, -2.27], [-6.291, -9.611, -2.27], [-6.291, -2.548, -2.27], [-6.291, -4.514, -2.27], [-3.145, -2.548, -2.27], [-3.145, -4.514, -2.27], [-6.291, -5.086, -0.454], [-6.291, -6.978, -0.454], [-3.145, -5.086, -0.454], [-3.145, -6.978, -0.454], [-6.291, -10.184, -0.454], [-3.145, -1.881, -0.454], [-3.145, -10.184, -0.454], [-6.291, -1.881, -0.454], [-7.864, -7.645, 0.454], [-7.864, -9.611, 0.454], [-4.718, -7.645, 0.454], [-4.718, -9.611, 0.454], [-4.718, -2.548, 0.454], [-4.718, -4.514, 0.454], [-1.573, -2.548, 0.454], [-1.573, -4.514, 0.454], [-4.718, -5.086, 2.27], [-4.718, -6.978, 2.27], [-1.573, -5.086, 2.27], [-7.864, -6.978, 2.27], [-4.718, -10.184, 2.27], [-1.573, -1.881, 2.27], [-7.864, -10.184, 2.27], [-4.718, -1.881, 2.27], [-6.291, -7.645, 3.178], [-6.291, -9.611, 3.178], [-3.145, -7.645, 3.178], [-3.145, -9.611, 3.178], [-3.145, -2.548, 3.178], [-3.145, -4.514, 3.178], [-6.291, -2.548, 3.178], [-6.291, -4.514, 3.178], [-3.145, -5.086, 4.994], [-3.145, -6.978, 4.994], [-6.291, -5.086, 4.994], [-6.291, -6.978, 4.994], [-3.145, -10.184, 4.994], [-6.291, -1.881, 4.994], [-6.291, -10.184, 4.994], [-3.145, -1.881, 4.994], [-4.718, -7.64, 5.909], [-4.719, -9.604, 5.9], [-7.863, -7.639, 5.907], [-7.865, -9.603, 5.898], [-1.569, -2.546, 5.892], [-1.571, -4.51, 5.902], [-4.722, -2.547, 5.889], [-4.719, -4.511, 5.902], [-4.722, 0.022, 7.7], [-1.574, 0.023, 7.703], [-7.854, -5.087, 7.705], [-4.718, -5.089, 7.706], [-4.73, -1.876, 7.709], [-1.562, -1.876, 7.716], [-7.864, -6.978, 7.745], [-4.718, -6.98, 7.749], [-6.297, -9.59, 8.604], [-3.149, -2.555, 8.566], [-3.142, -4.516, 8.596], [-3.147, -9.605, 8.616], [-6.284, -4.516, 8.627], [-6.286, -2.552, 8.622], [-6.293, -7.633, 8.657], [-3.144, -7.642, 8.657], [-3.157, -1.855, 10.362], [-3.158, 0.029, 10.39], [-6.296, 0.023, 10.409], [-3.119, -5.09, 10.39], [-6.286, -5.084, 10.442], [-6.278, -1.872, 10.482], [-3.135, -6.978, 10.515], [-6.302, -6.975, 10.522], [-4.73, -9.566, 11.254], [-1.566, -4.448, 11.24], [-4.692, -4.471, 11.273], [-7.876, -9.635, 11.308], [-1.61, -2.503, 11.289], [-4.661, -2.539, 11.361], [-4.72, -7.605, 11.458], [-7.869, -7.666, 11.478], [-4.763, -0.481, 13.048], [-4.394, -5.094, 13.097], [-4.787, -9.926, 13.16], [-1.856, -4.532, 13.195], [-2.708, -1.997, 13.551], [-4.783, -7.341, 14.076], [-7.214, -6.886, 14.008], [-2.701, -8.678, 14.211], [-6.536, -2.279, 14.134], [-6.633, -9.443, 14.868], [-6.13, -4.679, 14.837], [-3.862, -3.605, 15.403], [-2.614, -1.41, 15.946], [-4.82, -8.608, 16.341], [-2.531, -7.57, 16.528], [-2.014, -5.136, 16.266], [-8.122, -10.043, 16.774], [-4.724, -6.037, 16.66], [-6.171, -3.918, 17.232], [-0.514, -1.391, 17.409], [-6.64, -7.548, 18.011], [-2.69, 0.038, 18.071], [-3.741, -2.477, 18.091], [-3.543, -8.989, 18.695], [-2.795, -6.468, 18.835], [-1.881, -4.034, 19.069], [-4.898, -0.384, 19.593], [-5.882, -2.794, 19.465], [-4.95, -5.209, 19.524], [-1.803, -1.506, 20.062], [-5.818, -9.249, 20.396], [-6.802, -6.757, 20.553], [-3.718, -3.107, 20.971], [-2.615, -5.449, 21.282], [-3.52, -8.016, 21.193], [-6.782, -4.192, 21.68], [-6.074, -1.748, 21.836], [-7.933, -9.594, 22.104]]}, "structure_relaxed_in_r2scan": {"lattice_angstrom": [[-6.291, 0.0, 0.0], [-3.145, -10.195, 0.0], [-1.253, -3.182, 39.034]], "species": ["Ga", "Pd", "Ga", "Ga", "Ga", "Ga", "Pd", "Ga", "Ga", "Pd", "Ga", "Ga", "Ga", "Ga", "Ga", "Ga", "N", "Al", "N", "Al", "N", "N", "N", "Al", "Al", "N", "Ga", "N", "Ga", "N", "Ga", "N", "Ga", "N", "Al", "N", "Al", "N", "Al", "N", "Al", "N", "N", "N", "N", "Ga", "Ga", "Ga", "Ga", "Al", "N", "Al", "N", "Al", "N", "Al", "N", "Ga", "N", "Ga", "N", "Ga", "N", "Ga", "N", "Al", "N", "Al", "N", "Al", "N", "Al", "N", "Ga", "N", "Ga", "N", "Ga", "N", "Ga", "N", "Al", "N", "Al", "N", "Al", "N", "Al", "N", "Ga", "N", "Ga", "N", "Ga", "N", "Ga", "N", "Al", "N", "Al", "N", "Al", "N", "Al", "N", "Ga", "N", "Ga", "N", "Ga", "N", "Ga", "N", "Al", "N", "Al", "N", "Al", "N", "Al", "N", "Ga", "N", "Ga", "N", "Ga", "N", "Ga", "N", "Al", "Al", "Al", "Al", "N", "N", "N", "N", "N", "Ga", "N", "N", "N", "Ga", "Ga", "Ga", "N", "Al", "Al", "Al", "Al", "N", "N", "N", "N", "N", "N", "N", "Ga", "Ga", "Ga", "Ga", "Ga", "Ga", "Ga", "Ga", "Pd", "Pd", "Ga", "Ga", "Ga", "Pd", "Pd", "Ga", "Ga", "Ga", "Pd", "Ga", "Ga", "Ga", "Ga", "Ga", "Ga", "Pd", "Ga", "Ga", "Ga", "Ga", "Ga", "Pd", "Ga", "Ga", "Ga", "Ga", "Ga", "Pd", "Ga", "Ga", "Ga", "Ga"], "cartesian_positions_angstrom": [[-3.653, -2.825, -16.733], [-4.638, -5.055, -16.371], [-3.827, -7.483, -16.189], [-6.972, -3.983, -15.897], [-5.661, -9.095, -15.636], [-1.703, -1.388, -15.252], [-7.852, -7.618, -14.939], [-4.613, -1.383, -14.905], [-2.546, -5.27, -14.711], [-3.25, -9.938, -14.044], [-5.206, -4.593, -13.837], [-7.099, -9.516, -13.49], [-5.959, -7.064, -13.315], [-6.446, -2.285, -13.27], [-3.439, -7.629, -13.19], [-2.926, -2.536, -13.2], [-3.31, -4.423, -13.108], [-3.155, -5.082, -11.366], [-3.152, -6.965, -11.355], [-6.293, 0.028, -11.39], [-3.124, -1.885, -11.357], [-6.288, -1.864, -11.348], [-6.294, -6.957, -11.326], [-3.164, 0.001, -11.272], [-6.269, -5.104, -11.258], [-1.569, -4.499, -10.459], [-7.872, -7.648, -10.483], [-4.716, -9.599, -10.436], [-4.71, -2.542, -10.472], [-4.707, -4.495, -10.413], [-4.722, -7.639, -10.444], [-7.898, -9.603, -10.395], [-1.558, -2.54, -10.44], [-7.867, -6.982, -8.642], [-7.865, -5.093, -8.627], [-4.716, -1.885, -8.639], [-1.568, 0.014, -8.617], [-4.718, -6.981, -8.621], [-4.713, -5.088, -8.607], [-1.57, -1.882, -8.626], [-4.734, 0.01, -8.602], [-6.293, -4.512, -7.717], [-6.293, -9.61, -7.715], [-3.139, -4.509, -7.716], [-3.153, -9.607, -7.699], [-6.298, -7.646, -7.726], [-3.142, -7.645, -7.721], [-3.146, -2.546, -7.723], [-6.286, -2.55, -7.722], [-3.144, -5.088, -5.899], [-3.145, -6.982, -5.903], [-6.292, -5.09, -5.9], [-6.292, -6.984, -5.906], [-3.147, -10.186, -5.894], [-6.29, -1.887, -5.905], [-6.29, -10.185, -5.9], [-3.146, -1.886, -5.905], [-4.718, -7.645, -4.994], [-4.718, -9.611, -4.994], [-7.864, -7.645, -4.994], [-7.864, -9.611, -4.994], [-1.573, -2.548, -4.994], [-1.573, -4.514, -4.994], [-4.718, -2.548, -4.994], [-4.718, -4.514, -4.994], [-1.573, -5.086, -3.178], [-7.864, -6.978, -3.178], [-4.718, -5.086, -3.178], [-4.718, -6.978, -3.178], [-7.864, -10.184, -3.178], [-4.718, -1.881, -3.178], [-4.718, -10.184, -3.178], [-1.573, -1.881, -3.178], [-3.145, -7.645, -2.27], [-3.145, -9.611, -2.27], [-6.291, -7.645, -2.27], [-6.291, -9.611, -2.27], [-6.291, -2.548, -2.27], [-6.291, -4.514, -2.27], [-3.145, -2.548, -2.27], [-3.145, -4.514, -2.27], [-6.291, -5.086, -0.454], [-6.291, -6.978, -0.454], [-3.145, -5.086, -0.454], [-3.145, -6.978, -0.454], [-6.291, -10.184, -0.454], [-3.145, -1.881, -0.454], [-3.145, -10.184, -0.454], [-6.291, -1.881, -0.454], [-7.864, -7.645, 0.454], [-7.864, -9.611, 0.454], [-4.718, -7.645, 0.454], [-4.718, -9.611, 0.454], [-4.718, -2.548, 0.454], [-4.718, -4.514, 0.454], [-1.573, -2.548, 0.454], [-1.573, -4.514, 0.454], [-4.718, -5.086, 2.27], [-4.718, -6.978, 2.27], [-1.573, -5.086, 2.27], [-7.864, -6.978, 2.27], [-4.718, -10.184, 2.27], [-1.573, -1.881, 2.27], [-7.864, -10.184, 2.27], [-4.718, -1.881, 2.27], [-6.291, -7.645, 3.178], [-6.291, -9.611, 3.178], [-3.145, -7.645, 3.178], [-3.145, -9.611, 3.178], [-3.145, -2.548, 3.178], [-3.145, -4.514, 3.178], [-6.291, -2.548, 3.178], [-6.291, -4.514, 3.178], [-3.145, -5.086, 4.994], [-3.145, -6.978, 4.994], [-6.291, -5.086, 4.994], [-6.291, -6.978, 4.994], [-3.145, -10.184, 4.994], [-6.291, -1.881, 4.994], [-6.291, -10.184, 4.994], [-3.145, -1.881, 4.994], [-4.717, -7.64, 5.917], [-4.718, -9.602, 5.892], [-7.863, -7.639, 5.917], [-7.864, -9.601, 5.889], [-1.568, -2.545, 5.902], [-1.57, -4.507, 5.895], [-4.722, -2.546, 5.9], [-4.719, -4.509, 5.895], [-4.72, 0.027, 7.704], [-1.573, 0.028, 7.708], [-7.851, -5.08, 7.714], [-4.715, -5.082, 7.713], [-4.728, -1.871, 7.705], [-1.556, -1.871, 7.71], [-7.857, -6.972, 7.739], [-4.709, -6.974, 7.741], [-6.295, -9.578, 8.592], [-3.144, -2.543, 8.58], [-3.139, -4.502, 8.591], [-3.145, -9.59, 8.601], [-6.279, -4.501, 8.623], [-6.284, -2.54, 8.646], [-6.284, -7.623, 8.67], [-3.136, -7.63, 8.674], [-3.148, -1.838, 10.35], [-3.16, 0.044, 10.396], [-6.293, 0.041, 10.41], [-3.112, -5.066, 10.402], [-6.28, -5.066, 10.454], [-6.273, -1.856, 10.481], [-3.116, -6.956, 10.511], [-6.281, -6.958, 10.505], [-4.728, -9.545, 11.236], [-1.56, -4.426, 11.241], [-4.684, -4.448, 11.284], [-7.877, -9.609, 11.296], [-1.604, -2.471, 11.325], [-4.646, -2.503, 11.399], [-4.702, -7.58, 11.485], [-7.844, -7.64, 11.489], [-4.802, -0.49, 13.038], [-4.422, -5.154, 13.092], [-4.79, -9.954, 13.137], [-1.83, -4.494, 13.21], [-2.772, -2.003, 13.527], [-4.778, -7.378, 14.076], [-7.242, -6.908, 13.944], [-2.724, -8.713, 14.23], [-6.638, -2.265, 14.227], [-6.643, -9.433, 14.83], [-6.144, -4.728, 14.864], [-3.874, -3.624, 15.287], [-2.686, -1.416, 15.936], [-4.838, -8.656, 16.324], [-2.536, -7.605, 16.516], [-2.013, -5.133, 16.326], [-8.092, -10.089, 16.753], [-4.757, -6.097, 16.634], [-6.118, -3.924, 17.244], [-0.503, -1.422, 17.313], [-6.651, -7.573, 18.019], [-2.672, -0.035, 18.086], [-3.771, -2.521, 18.075], [-3.568, -9.025, 18.661], [-2.806, -6.53, 18.822], [-1.921, -4.042, 18.995], [-4.944, -0.402, 19.564], [-5.918, -2.822, 19.51], [-4.992, -5.259, 19.533], [-1.813, -1.523, 20.128], [-5.88, -9.283, 20.386], [-6.847, -6.788, 20.551], [-3.728, -3.11, 20.955], [-2.7, -5.481, 21.202], [-3.581, -8.075, 21.147], [-6.85, -4.246, 21.639], [-6.073, -1.782, 21.865], [-7.991, -9.61, 22.098]]}}, {"contact_face": "(103)", "contact_strains_percent": [-2.3, -6.0], "area_angstrom2": 64.1, "formula": "Al36Ga78N72Pd12", "electron_barrier_eV": 2.02, "hole_barrier_eV": 2.17, "interface_energy_J_per_m2": 1.11, "rough_electron_barrier_at_the_opposite_face_eV": 1.71, "k_mesh": [4, 4, 1], "largest_force_eV_per_angstrom": 0.074, "relaxation_settled": true, "thickest_mixed_layer_angstrom": 0.0, "contact_atoms": 54, "contact_atoms_over_3.6_angstrom_from_the_semiconductors": 36, "structure_from_the_learned_potential": {"lattice_angstrom": [[-6.291, 0.0, 0.0], [-3.145, -10.195, 0.0], [-2.021, -1.84, 39.004]], "species": ["Ga", "Ga", "Pd", "Ga", "Ga", "Ga", "Pd", "Pd", "Ga", "Ga", "Ga", "Pd", "Pd", "Ga", "Ga", "Ga", "Ga", "Al", "N", "Al", "N", "N", "N", "Al", "Al", "N", "N", "Ga", "N", "Ga", "Ga", "Ga", "N", "N", "Al", "Al", "Al", "N", "N", "N", "Al", "N", "N", "N", "N", "Ga", "Ga", "Ga", "Ga", "Al", "N", "Al", "N", "Al", "N", "Al", "N", "Ga", "N", "Ga", "N", "Ga", "N", "Ga", "N", "Al", "N", "Al", "N", "Al", "N", "Al", "N", "Ga", "N", "Ga", "N", "Ga", "N", "Ga", "N", "Al", "N", "Al", "N", "Al", "N", "Al", "N", "Ga", "N", "Ga", "N", "Ga", "N", "Ga", "N", "Al", "N", "Al", "N", "Al", "N", "Al", "N", "Ga", "N", "Ga", "N", "Ga", "N", "Ga", "N", "Al", "N", "Al", "N", "Al", "N", "Al", "N", "Ga", "N", "Ga", "N", "Ga", "N", "Ga", "N", "Al", "Al", "Al", "Al", "N", "N", "N", "N", "N", "Ga", "N", "N", "N", "Ga", "Ga", "Ga", "Al", "N", "Al", "Al", "Al", "N", "N", "N", "N", "N", "N", "N", "Ga", "Ga", "Ga", "Ga", "Ga", "Ga", "Ga", "Ga", "Pd", "Pd", "Ga", "Ga", "Ga", "Pd", "Ga", "Ga", "Ga", "Ga", "Pd", "Ga", "Ga", "Ga", "Ga", "Ga", "Pd", "Ga", "Ga", "Ga", "Ga", "Ga", "Pd", "Ga", "Ga", "Ga", "Ga", "Ga", "Pd", "Ga", "Ga", "Ga", "Ga"], "cartesian_positions_angstrom": [[-6.62, -7.452, -16.759], [-6.715, -2.557, -16.336], [-7.281, -4.979, -16.536], [-3.246, -6.019, -16.331], [-4.276, -9.051, -15.934], [-2.273, -1.087, -15.415], [-4.546, -2.136, -14.918], [-5.084, -6.856, -14.91], [-8.176, -9.909, -14.268], [-7.427, -6.088, -14.197], [-5.675, -4.293, -14.036], [-3.251, -4.814, -13.999], [-4.316, -9.657, -13.52], [-6.566, -1.942, -13.275], [-3.238, -7.396, -13.217], [-2.834, -2.545, -13.154], [-6.357, -8.161, -13.119], [-3.152, -5.099, -11.384], [-6.309, -7.05, -11.4], [-6.293, -5.16, -11.374], [-3.117, -1.873, -11.355], [-6.281, -1.858, -11.32], [-3.164, -6.981, -11.324], [-3.078, -0.007, -11.275], [-0.047, 0.008, -11.232], [-4.727, -4.523, -10.489], [-1.566, -4.526, -10.488], [-4.71, -2.558, -10.487], [-7.857, -9.616, -10.466], [-1.546, -2.566, -10.428], [-7.874, -7.653, -10.446], [-4.737, -7.646, -10.426], [-4.721, -9.596, -10.324], [-4.711, -1.899, -8.66], [-7.863, -5.098, -8.628], [-4.721, -5.09, -8.626], [-4.713, -0.006, -8.603], [-7.866, -6.99, -8.642], [-1.569, -1.901, -8.623], [-4.728, -6.976, -8.628], [-1.573, -0.01, -8.54], [-3.146, -4.519, -7.738], [-6.293, -4.517, -7.735], [-3.133, -9.614, -7.706], [-6.301, -9.615, -7.701], [-3.148, -2.558, -7.716], [-6.28, -2.556, -7.716], [-3.149, -7.646, -7.714], [-6.296, -7.648, -7.71], [-3.145, -5.089, -5.897], [-3.146, -6.982, -5.909], [-6.29, -5.088, -5.896], [-6.292, -6.981, -5.907], [-3.14, -10.188, -5.883], [-6.289, -1.886, -5.91], [-6.295, -10.189, -5.881], [-3.146, -1.888, -5.91], [-4.718, -7.645, -4.994], [-4.718, -9.611, -4.994], [-7.864, -7.645, -4.994], [-7.864, -9.611, -4.994], [-1.573, -2.548, -4.994], [-1.573, -4.514, -4.994], [-4.718, -2.548, -4.994], [-4.718, -4.514, -4.994], [-1.573, -5.086, -3.178], [-7.864, -6.978, -3.178], [-4.718, -5.086, -3.178], [-4.718, -6.978, -3.178], [-7.864, -10.184, -3.178], [-4.718, -1.881, -3.178], [-4.718, -10.184, -3.178], [-1.573, -1.881, -3.178], [-3.145, -7.645, -2.27], [-3.145, -9.611, -2.27], [-6.291, -7.645, -2.27], [-6.291, -9.611, -2.27], [-6.291, -2.548, -2.27], [-6.291, -4.514, -2.27], [-3.145, -2.548, -2.27], [-3.145, -4.514, -2.27], [-6.291, -5.086, -0.454], [-6.291, -6.978, -0.454], [-3.145, -5.086, -0.454], [-3.145, -6.978, -0.454], [-6.291, -10.184, -0.454], [-3.145, -1.881, -0.454], [-3.145, -10.184, -0.454], [-6.291, -1.881, -0.454], [-7.864, -7.645, 0.454], [-7.864, -9.611, 0.454], [-4.718, -7.645, 0.454], [-4.718, -9.611, 0.454], [-4.718, -2.548, 0.454], [-4.718, -4.514, 0.454], [-1.573, -2.548, 0.454], [-1.573, -4.514, 0.454], [-4.718, -5.086, 2.27], [-4.718, -6.978, 2.27], [-1.573, -5.086, 2.27], [-7.864, -6.978, 2.27], [-4.718, -10.184, 2.27], [-1.573, -1.881, 2.27], [-7.864, -10.184, 2.27], [-4.718, -1.881, 2.27], [-6.291, -7.645, 3.178], [-6.291, -9.611, 3.178], [-3.145, -7.645, 3.178], [-3.145, -9.611, 3.178], [-3.145, -2.548, 3.178], [-3.145, -4.514, 3.178], [-6.291, -2.548, 3.178], [-6.291, -4.514, 3.178], [-3.145, -5.086, 4.994], [-3.145, -6.978, 4.994], [-6.291, -5.086, 4.994], [-6.291, -6.978, 4.994], [-3.145, -10.184, 4.994], [-6.291, -1.881, 4.994], [-6.291, -10.184, 4.994], [-3.145, -1.881, 4.994], [-4.72, -7.641, 5.902], [-4.718, -9.605, 5.898], [-7.86, -7.64, 5.902], [-7.865, -9.604, 5.898], [-1.569, -2.547, 5.892], [-1.574, -4.511, 5.903], [-4.722, -2.547, 5.89], [-4.718, -4.511, 5.902], [-1.571, 0.016, 7.697], [-4.719, 0.016, 7.698], [-4.716, -5.088, 7.707], [-7.864, -5.086, 7.709], [-4.731, -1.879, 7.715], [-1.563, -1.88, 7.72], [-7.855, -6.979, 7.742], [-4.722, -6.98, 7.742], [-6.29, -9.586, 8.592], [-3.15, -2.56, 8.572], [-6.289, -4.517, 8.615], [-3.146, -9.611, 8.613], [-3.149, -4.519, 8.618], [-3.142, -7.648, 8.624], [-6.289, -2.55, 8.634], [-6.288, -7.632, 8.664], [-3.144, 0.029, 10.366], [-3.156, -1.855, 10.36], [-6.291, -5.08, 10.413], [-6.289, 0.013, 10.409], [-3.146, -5.086, 10.435], [-3.134, -6.979, 10.463], [-6.289, -1.874, 10.507], [-6.286, -6.981, 10.566], [-1.569, -4.455, 11.246], [-4.721, -9.582, 11.269], [-7.857, -9.613, 11.272], [-4.728, -4.465, 11.284], [-1.63, -2.523, 11.318], [-4.66, -2.532, 11.377], [-4.669, -7.631, 11.45], [-7.89, -7.654, 11.464], [-4.618, -0.333, 13.017], [-1.72, -0.076, 13.086], [-7.63, -4.803, 13.182], [-4.995, -5.014, 13.184], [-3.046, -6.659, 13.519], [-2.933, -2.219, 13.542], [-7.521, -8.245, 14.289], [-4.87, -7.994, 14.465], [-6.925, -2.458, 14.643], [-9.393, -10.074, 14.883], [-3.54, -3.958, 15.207], [-4.106, -1.249, 15.657], [-2.133, -6.125, 15.87], [-5.425, -9.875, 16.368], [-6.328, -7.416, 16.448], [-5.492, -5.055, 16.427], [-8.554, -8.708, 16.959], [-6.416, -1.004, 17.152], [-7.324, -3.438, 17.263], [-4.095, -7.138, 17.732], [-3.17, -4.684, 17.788], [-4.185, -2.344, 18.017], [-7.254, -5.935, 18.507], [-6.371, -8.459, 18.681], [-2.286, -0.741, 18.931], [-5.412, -4.42, 19.409], [-6.382, -2.011, 19.499], [-8.535, -9.817, 19.449], [-2.343, -3.279, 19.933], [-3.256, -5.753, 20.143], [-4.055, -8.241, 20.258], [-4.216, -1.735, 20.882], [-6.322, -9.432, 20.973], [-7.132, -6.845, 21.029], [-1.018, -0.646, 21.623], [-6.591, -3.146, 21.73], [-5.194, -5.306, 22.19]]}, "structure_relaxed_in_r2scan": {"lattice_angstrom": [[-6.291, 0.0, 0.0], [-3.145, -10.195, 0.0], [-1.973, -1.797, 39.009]], "species": ["Ga", "Ga", "Pd", "Ga", "Ga", "Ga", "Pd", "Pd", "Ga", "Ga", "Ga", "Pd", "Pd", "Ga", "Ga", "Ga", "Ga", "Al", "N", "Al", "N", "N", "N", "Al", "Al", "N", "N", "Ga", "N", "Ga", "Ga", "Ga", "N", "N", "Al", "Al", "Al", "N", "N", "N", "Al", "N", "N", "N", "N", "Ga", "Ga", "Ga", "Ga", "Al", "N", "Al", "N", "Al", "N", "Al", "N", "Ga", "N", "Ga", "N", "Ga", "N", "Ga", "N", "Al", "N", "Al", "N", "Al", "N", "Al", "N", "Ga", "N", "Ga", "N", "Ga", "N", "Ga", "N", "Al", "N", "Al", "N", "Al", "N", "Al", "N", "Ga", "N", "Ga", "N", "Ga", "N", "Ga", "N", "Al", "N", "Al", "N", "Al", "N", "Al", "N", "Ga", "N", "Ga", "N", "Ga", "N", "Ga", "N", "Al", "N", "Al", "N", "Al", "N", "Al", "N", "Ga", "N", "Ga", "N", "Ga", "N", "Ga", "N", "Al", "Al", "Al", "Al", "N", "N", "N", "N", "N", "Ga", "N", "N", "N", "Ga", "Ga", "Ga", "Al", "N", "Al", "Al", "Al", "N", "N", "N", "N", "N", "N", "N", "Ga", "Ga", "Ga", "Ga", "Ga", "Ga", "Ga", "Ga", "Pd", "Pd", "Ga", "Ga", "Ga", "Pd", "Ga", "Ga", "Ga", "Ga", "Pd", "Ga", "Ga", "Ga", "Ga", "Ga", "Pd", "Ga", "Ga", "Ga", "Ga", "Ga", "Pd", "Ga", "Ga", "Ga", "Ga", "Ga", "Pd", "Ga", "Ga", "Ga", "Ga"], "cartesian_positions_angstrom": [[-6.592, -7.448, -16.75], [-6.768, -2.513, -16.362], [-7.327, -4.986, -16.532], [-3.263, -6.106, -16.311], [-4.313, -9.041, -15.937], [-2.31, -1.036, -15.289], [-4.566, -2.161, -14.947], [-5.097, -6.844, -14.856], [-8.2, -9.896, -14.259], [-7.421, -6.077, -14.209], [-5.658, -4.294, -13.917], [-3.228, -4.831, -14.029], [-4.311, -9.62, -13.517], [-6.552, -1.88, -13.298], [-3.206, -7.381, -13.201], [-2.835, -2.589, -13.169], [-6.384, -8.174, -13.118], [-3.142, -5.078, -11.41], [-6.313, -7.032, -11.384], [-6.28, -5.139, -11.388], [-3.12, -1.857, -11.373], [-6.282, -1.834, -11.32], [-3.16, -6.963, -11.298], [-3.083, 0.023, -11.308], [-0.051, 0.04, -11.264], [-4.716, -4.511, -10.475], [-1.557, -4.509, -10.483], [-4.711, -2.546, -10.504], [-7.859, -9.604, -10.451], [-1.546, -2.546, -10.445], [-7.871, -7.641, -10.441], [-4.74, -7.639, -10.436], [-4.728, -9.586, -10.318], [-4.709, -1.894, -8.655], [-7.861, -5.088, -8.645], [-4.716, -5.083, -8.642], [-4.716, 0.001, -8.622], [-7.865, -6.981, -8.622], [-1.57, -1.895, -8.619], [-4.727, -6.972, -8.618], [-1.575, -0.001, -8.557], [-3.142, -4.515, -7.73], [-6.289, -4.513, -7.729], [-3.134, -9.611, -7.699], [-6.303, -9.612, -7.694], [-3.148, -2.555, -7.726], [-6.279, -2.553, -7.728], [-3.15, -7.644, -7.721], [-6.294, -7.646, -7.714], [-3.145, -5.088, -5.908], [-3.146, -6.983, -5.903], [-6.291, -5.087, -5.908], [-6.292, -6.982, -5.899], [-3.14, -10.188, -5.893], [-6.289, -1.889, -5.907], [-6.296, -10.189, -5.891], [-3.146, -1.89, -5.906], [-4.718, -7.645, -4.994], [-4.718, -9.611, -4.994], [-7.864, -7.645, -4.994], [-7.864, -9.611, -4.994], [-1.573, -2.548, -4.994], [-1.573, -4.514, -4.994], [-4.718, -2.548, -4.994], [-4.718, -4.514, -4.994], [-1.573, -5.086, -3.178], [-7.864, -6.978, -3.178], [-4.718, -5.086, -3.178], [-4.718, -6.978, -3.178], [-7.864, -10.184, -3.178], [-4.718, -1.881, -3.178], [-4.718, -10.184, -3.178], [-1.573, -1.881, -3.178], [-3.145, -7.645, -2.27], [-3.145, -9.611, -2.27], [-6.291, -7.645, -2.27], [-6.291, -9.611, -2.27], [-6.291, -2.548, -2.27], [-6.291, -4.514, -2.27], [-3.145, -2.548, -2.27], [-3.145, -4.514, -2.27], [-6.291, -5.086, -0.454], [-6.291, -6.978, -0.454], [-3.145, -5.086, -0.454], [-3.145, -6.978, -0.454], [-6.291, -10.184, -0.454], [-3.145, -1.881, -0.454], [-3.145, -10.184, -0.454], [-6.291, -1.881, -0.454], [-7.864, -7.645, 0.454], [-7.864, -9.611, 0.454], [-4.718, -7.645, 0.454], [-4.718, -9.611, 0.454], [-4.718, -2.548, 0.454], [-4.718, -4.514, 0.454], [-1.573, -2.548, 0.454], [-1.573, -4.514, 0.454], [-4.718, -5.086, 2.27], [-4.718, -6.978, 2.27], [-1.573, -5.086, 2.27], [-7.864, -6.978, 2.27], [-4.718, -10.184, 2.27], [-1.573, -1.881, 2.27], [-7.864, -10.184, 2.27], [-4.718, -1.881, 2.27], [-6.291, -7.645, 3.178], [-6.291, -9.611, 3.178], [-3.145, -7.645, 3.178], [-3.145, -9.611, 3.178], [-3.145, -2.548, 3.178], [-3.145, -4.514, 3.178], [-6.291, -2.548, 3.178], [-6.291, -4.514, 3.178], [-3.145, -5.086, 4.994], [-3.145, -6.978, 4.994], [-6.291, -5.086, 4.994], [-6.291, -6.978, 4.994], [-3.145, -10.184, 4.994], [-6.291, -1.881, 4.994], [-6.291, -10.184, 4.994], [-3.145, -1.881, 4.994], [-4.722, -7.641, 5.914], [-4.717, -9.602, 5.891], [-7.86, -7.64, 5.914], [-7.864, -9.601, 5.891], [-1.568, -2.546, 5.903], [-1.573, -4.509, 5.898], [-4.723, -2.547, 5.901], [-4.718, -4.509, 5.894], [-1.572, 0.021, 7.704], [-4.721, 0.022, 7.703], [-4.72, -5.083, 7.711], [-7.869, -5.08, 7.718], [-4.734, -1.874, 7.71], [-1.562, -1.876, 7.714], [-7.855, -6.974, 7.737], [-4.729, -6.976, 7.737], [-6.292, -9.577, 8.585], [-3.152, -2.552, 8.587], [-6.29, -4.505, 8.608], [-3.146, -9.6, 8.604], [-3.155, -4.507, 8.61], [-3.146, -7.638, 8.635], [-6.29, -2.54, 8.656], [-6.293, -7.623, 8.69], [-3.148, 0.041, 10.376], [-3.16, -1.844, 10.353], [-6.296, -5.063, 10.421], [-6.288, 0.028, 10.418], [-3.159, -5.067, 10.445], [-3.139, -6.957, 10.439], [-6.291, -1.86, 10.501], [-6.295, -6.963, 10.567], [-1.575, -4.436, 11.228], [-4.72, -9.56, 11.257], [-7.859, -9.596, 11.27], [-4.739, -4.446, 11.302], [-1.63, -2.498, 11.342], [-4.661, -2.5, 11.424], [-4.665, -7.607, 11.467], [-7.91, -7.634, 11.499], [-4.609, -0.362, 13.022], [-1.735, -0.043, 13.086], [-7.652, -4.776, 13.174], [-5.074, -5.047, 13.2], [-3.072, -6.638, 13.522], [-2.874, -2.218, 13.55], [-7.529, -8.241, 14.206], [-4.897, -7.991, 14.435], [-6.887, -2.465, 14.622], [-9.423, -10.058, 14.893], [-3.479, -4.085, 15.101], [-4.095, -1.292, 15.583], [-2.208, -6.238, 15.907], [-5.411, -9.917, 16.421], [-6.34, -7.47, 16.429], [-5.502, -5.098, 16.318], [-8.551, -8.747, 16.987], [-6.359, -1.07, 17.106], [-7.322, -3.504, 17.217], [-4.121, -7.16, 17.762], [-3.217, -4.697, 17.765], [-4.108, -2.318, 18.028], [-7.265, -5.951, 18.486], [-6.37, -8.436, 18.706], [-2.224, -0.731, 18.92], [-5.414, -4.46, 19.371], [-6.334, -2.03, 19.453], [-8.532, -9.83, 19.476], [-2.288, -3.292, 19.908], [-3.239, -5.736, 20.158], [-4.055, -8.229, 20.264], [-4.15, -1.812, 20.907], [-6.293, -9.467, 20.95], [-7.127, -6.82, 21.044], [-0.941, -0.611, 21.658], [-6.511, -3.136, 21.697], [-5.229, -5.352, 22.235]]}}], "notes_on_the_results": {"notes": ["the search could add or remove atoms at the chemical potentials given, as if from a reservoir, and the interface energy includes what that gained; had the two crystals been their only source, with pure elements left over or the alloy's proportions shifted, the same cells would give 1.30 J/m², or less if those elements reacted in turn"]}, "run_times": ["structure search with the learned potential PET-MAD, 3 runs (183 to 199 atoms): 763 to 955 s each on 16 vCPUs (AMD EPYC).", "r²SCAN relaxation in our DFT code, 3 runs (183 to 199 atoms): 219 to 510 s each on 16 vCPUs (AMD EPYC, Intel Xeon).", "r²SCAN single point in our DFT code (183 atoms): 1,235 s on 16 vCPUs (AMD EPYC).", "r²SCAN single point in our DFT code, 2 runs (198 to 199 atoms): 292 to 489 s each on 16 vCPUs (AMD EPYC, Intel Xeon)."]}